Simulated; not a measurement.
{"formula": "PdAuGa2", "space_group": "P2_1/m", "property": "relaxed structure and formation energy", "method": {"name": "r²SCAN", "program": "dft", "known_error": "On alloys and other crystals with few anions or none in our tests, it missed measured formation enthalpies by 0.05 eV per atom and volumes by 1.5% on average. Its competing phases and elements may have used any of our builds. Put on one zero, their energies agreed within 0.13 meV per atom in nine of ten, but about one magnetic run in fifty ended in another state."}, "notes": ["A learned potential took the relaxation's first steps, and DFT finished it. No distortion of lower symmetry was looked for, except any that an order of spins or orbitals brings, so the crystal may be unstable against one.", "The values with spin–orbit coupling rest on a further run, with no atom moved. All the others leave it out.", "The hull is built from a list of measured and predicted phases of these elements, in the same method. Most of those were relaxed by a learned potential and then loosely by DFT, which in a few left the potential's cell as it was.", "In our tests the cohesive energies of 22 transition metals missed by 0.4 eV per atom on average, and a compound carries its elements' errors in proportion.", "The states at the Fermi level are averaged over about 0.1 eV.", "A label such as Ga1 counts that element's sites, in the structure's order.", "The formation energy is relative to fcc Pd (ferromagnetic in r²SCAN, unlike the real metal; the moments lower that metal by about 10 meV per Pd atom), fcc Au and α-Ga.", "Our list of phases has no other structure of this formula, so none was compared."], "structure": {"cell": {"a": 4.45, "b": 4.888, "c": 5.877, "beta": 90.72}, "sites": [["Pd", "2e", 0.1248, 0.25, 0.3726], ["Au", "2e", 0.1284, 0.25, 0.8714], ["Ga", "2e", 0.6136, 0.25, 0.1354], ["Ga", "2e", 0.6248, 0.25, 0.6128]], "relaxed_in": "r²SCAN", "before_relaxation": {"source": "a calculated one from the Alexandria database", "space_group": "P2_1/m", "cell": {"a": 4.52, "b": 4.886, "c": 5.982, "beta": 90.24}, "sites": [["Pd", "2e", 0.1216, 0.25, 0.3725], ["Au", "2e", 0.1237, 0.25, 0.8702], ["Ga", "2e", 0.6088, 0.25, 0.1341], ["Ga", "2e", 0.6226, 0.25, 0.6114]]}}, "values": {"formation_energy_eV_per_atom": -0.335, "energy_above_hull_meV_per_atom": 102, "cohesive_energy_eV_per_atom": 3.64, "band_gap_eV": 0.0, "states_at_fermi_level_per_eV_per_atom": 0.28, "unenhanced_sommerfeld_coefficient_mJ_per_K2_per_mol_of_atoms": 0.66, "density_g_per_cm3": 11.51, "volume_Å3_per_atom": 15.98, "magnetic_order": "none", "formation_energy_with_spin_orbit_eV_per_atom": -0.341, "band_gap_with_spin_orbit_eV": 0.0, "states_at_fermi_level_with_spin_orbit_per_eV_per_atom": 0.28, "dimensions_of_bonding": 3, "is_polar": false, "nearest_neighbours_Å": {"Pd–Ga": 2.6, "Au–Ga": 2.64}, "neighbours": {"Pd": "6 Ga at 2.60 to 2.69 Å, 4 Au (1 at 2.93, 1 at 2.95 and 2 at 3.04 Å) and 2 Pd at 3.08 Å [anticuboctahedron]", "Au": "6 Ga at 2.64 to 2.78 Å, 4 Pd (1 at 2.93, 1 at 2.95 and 2 at 3.04 Å) and 2 Au at 3.10 Å [anticuboctahedron]", "Ga1": "2 Pd at 2.60 and 2.65 Å, 4 Au (1 at 2.64, 2 at 2.70 and 1 at 2.78 Å) and 6 Ga at 2.81 to 3.08 Å [anticuboctahedron]", "Ga2": "4 Pd (1 at 2.62, 1 at 2.65 and 2 at 2.69 Å), 2 Au at 2.69 and 2.70 Å and 6 Ga at 2.81 to 3.07 Å [anticuboctahedron]"}, "lowest_mixture_of_other_formulas": [{"formula": "AuGa", "space_group": "Pnma", "share_of_atoms": 0.5, "formation_energy_eV_per_atom": -0.219, "structure_is_from": "the Materials Project"}, {"formula": "PdGa", "space_group": "P2_13", "share_of_atoms": 0.5, "formation_energy_eV_per_atom": -0.656, "structure_is_from": "the Materials Project"}], "energy_above_that_mixture_meV_per_atom": 102}, "notes_on_the_results": {"notes": ["No lower state came from starting with parallel spins."]}, "run_times": {"relaxation_and_ground_state": ["The learned potential PET-MAD, first guess at the structure, which DFT may not use (8 atoms): 10 s on 4 vCPUs (AMD EPYC).", "r²SCAN single point, 4 runs (8 atoms): from 15 s (240 k-points, light settings) to 33 s (240 k-points, spin-polarised, light settings) on 4 vCPUs (Intel Xeon), summing to 91 s.", "r²SCAN single point (8 atoms, 672 k-points): 16 s on 16 vCPUs (Intel Xeon).", "r²SCAN relaxation, 2 runs (8 atoms): 24 s (300 k-points, 8 steps) and 27 s (672 k-points, 7 steps) on 16 vCPUs (Intel Xeon).", "r²SCAN single point with band energies (8 atoms, 350 k-points, bands at 481 k-points): 22 s on 16 vCPUs (Intel Xeon).", "r²SCAN single point with density of states (8 atoms, 144 k-points, 1,152-point k-mesh for the density of states): 14 s on 16 vCPUs (Intel Xeon).", "r²SCAN+SOC single point with density of states (8 atoms, 144 k-points, 1,152-point k-mesh for the density of states): 29 s on 16 vCPUs (Intel Xeon).", "Together these used 42 vCPU-minutes."]}}